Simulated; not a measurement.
{"formula": "Na3UGe2Te6", "space_group": "C2/m", "property": "magnetic ordering temperature, exchange couplings and magnons", "method": {"name": "r²SCAN+rVV10 fit to collinear orders' energies, with a classical Monte Carlo", "program": "The DFT code and UppASD 6.0.2", "known_error": "Our tests had too few crystals with such spins to give its error."}, "notes": ["These values belong to the calculated collinear order, which may well not be the real one, and another order would have others.", "The couplings are from the energies of collinear orders, with the relaxed crystal held. 10 runs were made, in cells of up to 24 atoms. The k-meshes have 30 to 32 points.", "The Curie–Weiss temperature is much rougher than an ordering temperature, and can have the wrong sign where couplings compete.", "With the same couplings, quantum spins S would have mean-field and Curie–Weiss temperatures (S + 1)/S times as large as these classical ones.", "The remaining notes are on the crystal's structure and ground state.", "A partly filled 5f shell has several states in r²SCAN, and a calculation can end in one that is up to 0.1 eV per atom above the lowest, with another gap and another ranking of the magnetic orders.", "The ground state's moments on uranium are the spins alone, without the orbital moments that spin–orbit coupling brings. The real moments on uranium, and their order, may be quite different, or they may vanish.", "With moments on an open 5f shell, the gap in r²SCAN+rVV10 was typically one to two thirds of HSE06's in our tests, both without spin–orbit coupling, which may narrow them.", "r²SCAN+rVV10 can choose the wrong magnetic order, or give one to a crystal that really has none."], "caution": "Some of these results are doubtful; see the notes after them.", "structure": {"cell": {"a": 7.547, "b": 13.076, "c": 7.686, "beta": 109.07}, "sites": [["Na", "2a", 0, 0, 0], ["Na", "4g", 0, 0.3318, 0], ["U", "2d", 0, 0.5, 0.5], ["Ge", "4h", 0, 0.1663, 0.5], ["Te", "4i", 0.2421, 0, 0.7241], ["Te", "8j", 0.241, 0.3337, 0.7243]], "relaxed_in": "r²SCAN+rVV10", "starting_structure": "a calculated one from the Alexandria database"}, "values": {"neel_temperature_K": null}, "ground_state": {"method": "r²SCAN+rVV10", "program": "dft", "energy_above_hull_meV_per_atom": 47, "magnetic_order": "antiferromagnetic"}, "notes_on_the_results": {"notes": ["The fit is too poor for any of the figures below to be given as a value. Such a misfit comes from couplings of more than two spins, from orbitals that are filled differently in different orders, or from longer couplings than could be fitted.", "They are fitted to E = −Σ J e·e over pairs of unit vectors, so a positive J favours parallel spins. There are 4 couplings, out to 8.8 Å, which take in those of longer bonds. Of the couplings, 1 is too small to tell from none, and taken as none. The fit misses the energies by 0.97 meV per spin, where those energies span 9.5 meV per spin. The spins are U 1.0 μB, as their shares of the net moment when all are parallel. Spin–orbit coupling is left out, and the functional describes the f moments of U badly, so what follows may be far from the truth.", "The chief couplings in meV, each with the first atom's number of such neighbours and how their spins lie: U–U −1.76 (2 at 7.55 Å, parallel), −1.53 (4 at 7.55 Å, opposed), −1.41 (2 at 8.84 Å, opposed).", "All of one atom's couplings add up to: U +5.45 meV. In such a sum each counts as positive where it favours this order. In the model, parallel spins lie 9.0 meV per spin above this order, with the structure held.", "Cooled in UppASD, the model ends in a spiral or canted state, 1.1 meV per spin below this order. That gain is 29.0% of the cooled state's energy. In that state the U–U pairs at 7.55 Å that are parallel in this order have a mean cosine of −0.65, and the U–U pairs at 7.55 Å that are opposed in this order have a mean cosine of −0.42. The gain is under twice what the fit misses its own energies by, so it doesn't show which state is really lower.", "In a classical Monte Carlo (UppASD) the cooled state orders at 17 K, against 30 K in mean field. That state isn't the collinear order that was calculated. The order's stiffness depends on distant couplings, which stand in for all longer ones, so the Monte Carlo's figure is rough. The Curie–Weiss temperature is −48 K for these classical spins.", "The remaining notes are on the crystal's structure and ground state.", "The ground state's band edges weren't searched for again with spin–orbit coupling, so its gap with that may be too wide."]}, "run_times": {"this_property": ["r²SCAN+rVV10 single point, 10 runs (24 atoms, spin-polarised): from 15 s (30 k-points) to 35 s (32 k-points) on 16 vCPUs (Intel Xeon), summing to 4.2 min.", "UppASD, classical Heisenberg Monte Carlo temperature scan with the model's ground state (2 spins and 8 couplings per cell, supercells of some thousands of spins): 27 s on 16 vCPUs (Intel Xeon).", "Together these used 74 vCPU-minutes."]}}